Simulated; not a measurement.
{"formula": "Na2In2SiS6", "space_group": "Cc", "property": "relaxed structure and ground state", "method": {"name": "revPBE+D3", "program": "dft", "in_general": "The crystal is relaxed with density functional theory in a plane-wave PAW code, using revPBE+D3, with spin. That is revPBE, a GGA functional, with the D3(BJ) correction for dispersion forces. DFT starts from a learned potential's guess (PET-MAD or PET-OMat) where that lies near the starting structure, and from the starting structure too where the guess goes far. A few collinear magnetic orders are tried wherever a moment survives, and the relaxation keeps the starting symmetry unless such an order lowers it. All this is at 0 K, for perfectly ordered crystals, without zero-point energy, spin–orbit coupling or a Hubbard U."}, "structure": {"cell": {"a": 12.08, "b": 7.57, "c": 12.065, "beta": 109.15}, "sites": [["Na", "4a", 0, 0.0767, 0], ["Na", "4a", 0.2153, 0.3298, 0.6562], ["In", "4a", 0.0294, 0.4184, 0.306], ["In", "4a", 0.3392, 0.07, -0.0013], ["Si", "4a", 0.284, 0.2264, 0.2496], ["S", "4a", 0.0114, 0.2739, 0.4805], ["S", "4a", 0.2069, -0.0047, 0.2935], ["S", "4a", 0.2084, 0.2705, 0.0651], ["S", "4a", 0.2452, 0.4484, 0.3417], ["S", "4a", 0.4053, 0.2006, 0.6166], ["S", "4a", 0.4697, 0.2374, 0.2924]], "relaxed_in": "revPBE+D3", "starting_structure": "a measured one from the Crystallography Open Database", "before_relaxation": {"space_group": "Cc", "cell": {"a": 11.983, "b": 7.786, "c": 12.126, "beta": 108.15}, "sites": [["Na", "4a", 0, 0.0696, 0], ["Na", "4a", 0.2175, 0.3169, 0.661], ["In", "4a", 0.0348, 0.4168, 0.3085], ["In", "4a", 0.3516, 0.0585, 0.0054], ["Si", "4a", 0.2909, 0.22, 0.2539], ["S", "4a", 0.0159, 0.2791, 0.4813], ["S", "4a", 0.216, 0.0031, 0.3085], ["S", "4a", 0.2194, 0.2454, 0.0715], ["S", "4a", 0.2478, 0.4441, 0.3333], ["S", "4a", 0.4147, 0.1982, 0.623], ["S", "4a", 0.4765, 0.2237, 0.3024]]}}, "values": {"volume_Å3_per_atom": 23.69, "density_g_per_cm3": 3.16, "formation_energy_eV_per_atom": -0.902, "band_gap_eV": 2.41, "least_direct_gap_eV": 2.41, "magnetic_order": "none"}, "measured": ["Measured at an unlisted temperature: a = 11.983 Å, b = 7.786 Å, c = 12.126 Å and β = 108.15° (Yohannan and Vidyasagar, Journal of Solid State Chemistry, 2016; COD 1561502). The relaxed volume is 3.0% smaller. In the measured cell, the relaxed fractional coordinates put every atom within 0.21 Å of its measured place."], "notes_on_the_results": {"notes": ["Relaxed Na₂In₂SiS₆: space group Cc, 22 atoms in the primitive cell, 23.69 Å³ per atom, 3.16 g/cm³", "Neighbours: Na1 has 5 S at 2.67 to 3.05 Å [distorted NaS₅ trigonal bipyramid; 1 more S at 3.65 Å]. Na2 has 5 S at 2.68 to 3.21 Å. In1 and In2 have 4 S at 2.44 to 2.52 Å [InS₄ tetrahedron, angles 100 to 118°]. Si has 4 S (2 at 2.13, 1 at 2.14 and 1 at 2.15 Å) [SiS₄ tetrahedron, angles 104 to 119°]. S1 and S5 have 2 In at 2.44 to 2.47 Å and 2 Na at 2.67 to 2.70 Å. S2 and S6 have 1 Si at 2.13 Å, 1 In at 2.51 to 2.52 Å and 1 Na at 2.79 to 2.99 Å. S3 has 1 Si at 2.14 Å, 1 In at 2.50 Å and 2 Na at 2.79 and 3.21 Å. S4 has 1 Si at 2.15 Å, 1 In at 2.51 Å and 2 Na at 2.73 and 3.05 Å. The shortest In–Si distance is 3.51 Å, Na–Si 3.55 Å, In–In 3.77 Å and Na–In 3.82 Å.", "DFT ends in this structure both from the starting structure and from a learned potential's guess.", "Formation energy: −0.902 eV per atom, from bcc Na (space group Im-3m), fcc In (space group Fm-3m, not its usual form), Si (space group Fd-3m) and orthorhombic S₈ (space group Fddd).", "Magnetism: no moments survive from a start with parallel spins.", "Band gap (revPBE+D3): 2.41 eV, direct, at Γ."]}, "run_times": {"this_calculation": ["The learned potential PET-MAD, first guess at the structure, which DFT may not use (22 atoms): 13 s on 4 vCPUs (AMD EPYC).", "revPBE+D3 single point, 3 runs (22 atoms): from 36 s (24 k-points, spin-polarised) to 46 s (72 k-points) on 4 vCPUs (AMD EPYC), summing to 2.0 min.", "revPBE+D3 relaxation (22 atoms, 24 k-points, 8 steps): 13 s on 16 vCPUs (Intel Xeon).", "revPBE+D3 relaxation (22 atoms, 15 k-points, 7 steps): 25 s on 4 vCPUs (AMD EPYC).", "revPBE+D3 single point with band energies (22 atoms, 24 k-points, bands at 54 k-points): 18 s on 16 vCPUs (AMD EPYC).", "revPBE+D3 single point with band energies (22 atoms, 24 k-points, bands at 5 k-points): 11 s on 4 vCPUs (AMD EPYC).", "s-dftd3, D3 dispersion energies at several volumes (22 atoms): 1 s on 4 vCPUs (AMD EPYC).", "Together these used 20 vCPU-minutes."]}}